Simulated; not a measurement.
{"formula": "Ca(BF4)2", "space_group": "C2/c", "property": "phonon spectrum", "method": {"name": "harmonic phonons by finite displacements in r²SCAN", "program": "Our DFT code for the forces and phonopy 4.13 for the interpolation, with our own scripts for the force constants and sums", "known_error": "In our tests of r²SCAN, 11 of 136 crystals with a measured structure had an imaginary mode, and in 7 crystals whose lowest mode was at 20i to 73i cm⁻¹, VASP's lay within 9 cm⁻¹ of it."}, "notes": ["The LO–TO splitting is from Born charges and ε∞ found by perturbation theory in our DFT code with r²SCAN.", "The optical frequencies at Γ are without the shift of the longitudinal modes.", "The zone's boundary is listed only where a wave doubles the cell.", "A negative frequency is an imaginary one.", "Wavevectors q are in the reciprocal axes of the conventional cell.", "The remaining notes are on the crystal's structure and ground state.", "The gap of a halide in r²SCAN is typically 25 to 35% too narrow, by our tests."], "caution": "Some of these results are doubtful; see the notes after them.", "structure": {"cell": {"a": 11.176, "b": 7.269, "c": 10.229, "beta": 125.52}, "sites": [["Ca", "4e", 0, 0.144, 0.25], ["B", "8f", 0.1959, 0.0769, 0.6029], ["F", "8f", 0.1171, 0.2389, 0.5256], ["F", "8f", 0.145, 0.003, 0.1864], ["F", "8f", 0.1712, 0.0408, 0.981], ["F", "8f", 0.1545, 0.3829, 0.2894]], "relaxed_in": "r²SCAN", "starting_structure": "a calculated one from the Alexandria database"}, "values": {"has_imaginary_modes": null, "highest_frequency_cm-1": 1176, "optical_frequencies_at_gamma_cm-1": [37, 39, 51, 63, 72, 80, 85, 89, 92, 94, 97, 105, 124, 125, 127, 138, 142, 146, 148, 149, 151, 232, 237, 243, 252, 256, 259, 330, 336, 340, 347, 378, 381, 391, 394, 503, 504, 509, 509, 518, 519, 530, 530, 552, 555, 557, 563, 782, 782, 782, 786, 1026, 1026, 1044, 1045, 1058, 1066, 1068, 1071, 1086, 1086, 1099, 1155], "highest_longitudinal_frequency_at_gamma_cm-1": 1176, "frequencies_at_zone_boundary_cm-1": {"q = (1, 0, 0)": [-7, 40, 44, 53, 56, 70, 72, 80, 84, 101, 103, 106, 107, 108, 120, 120, 128, 131, 133, 139, 164, 169, 176, 189, 220, 220, 228, 230, 268, 270, 335, 337, 339, 344, 383, 384, 387, 391, 503, 504, 509, 511, 524, 525, 525, 526, 555, 557, 560, 562, 782, 783, 783, 784, 1027, 1034, 1041, 1050, 1051, 1060, 1064, 1085, 1086, 1089, 1167, 1171], "q = (0, 0, 1/2)": [17, 17, 39, 39, 57, 57, 65, 65, 75, 75, 87, 87, 99, 99, 114, 114, 125, 125, 137, 137, 148, 148, 149, 149, 238, 238, 256, 256, 277, 277, 332, 332, 345, 345, 380, 380, 396, 396, 504, 504, 509, 509, 519, 519, 530, 530, 555, 555, 560, 560, 782, 782, 784, 784, 1033, 1033, 1038, 1038, 1058, 1058, 1080, 1080, 1091, 1091, 1168, 1168], "q = (1/2, 1/2, 0)": [17, 32, 35, 46, 48, 56, 68, 76, 80, 83, 93, 101, 107, 107, 111, 122, 129, 131, 135, 141, 144, 148, 172, 185, 218, 230, 252, 253, 255, 260, 333, 337, 342, 344, 378, 386, 389, 393, 506, 507, 508, 508, 519, 525, 525, 530, 555, 558, 559, 559, 782, 783, 784, 784, 1028, 1035, 1045, 1049, 1052, 1052, 1071, 1078, 1094, 1118, 1130, 1166], "q = (1/2, 1/2, 1/2)": [19, 33, 41, 46, 62, 68, 69, 72, 77, 87, 92, 95, 103, 108, 110, 124, 128, 133, 136, 139, 146, 146, 175, 177, 224, 226, 243, 254, 259, 262, 333, 337, 342, 343, 379, 386, 386, 394, 507, 507, 508, 508, 519, 525, 525, 530, 554, 556, 560, 560, 782, 783, 783, 784, 1029, 1036, 1036, 1038, 1067, 1068, 1075, 1076, 1089, 1111, 1139, 1157], "q = (1, 0, 1/2)": [29, 29, 48, 48, 69, 69, 82, 82, 94, 94, 97, 97, 111, 111, 120, 120, 130, 130, 137, 137, 168, 168, 179, 179, 218, 218, 243, 243, 252, 252, 336, 336, 342, 342, 386, 386, 388, 388, 504, 504, 510, 510, 524, 524, 525, 525, 555, 555, 562, 562, 782, 782, 784, 784, 1035, 1035, 1042, 1042, 1062, 1062, 1068, 1068, 1099, 1099, 1162, 1162]}, "dispersion_cm-1": {"(ζ, 0, 0)": {"ζ = 0": [0, 0, 0, 37, 39, 51, 63, 72, 80, 85, 89, 93, 94, 97, 105, 125, 126, 127, 138, 142, 146, 148, 149, 151, 237, 243, 247, 252, 256, 303, 330, 336, 341, 347, 378, 381, 394, 395, 503, 504, 509, 509, 518, 519, 530, 530, 553, 555, 557, 563, 782, 783, 783, 786, 1026, 1026, 1044, 1055, 1058, 1068, 1068, 1086, 1086, 1099, 1155, 1167], "ζ = 1/2*": [16, 32, 36, 46, 47, 68, 72, 79, 84, 84, 94, 99, 103, 112, 117, 119, 122, 132, 139, 144, 145, 155, 156, 164, 220, 227, 244, 252, 264, 288, 333, 334, 343, 344, 381, 382, 391, 393, 503, 504, 509, 510, 520, 521, 529, 530, 555, 555, 559, 562, 781, 783, 783, 785, 1028, 1029, 1046, 1048, 1051, 1056, 1064, 1086, 1087, 1102, 1164, 1169], "ζ = 1": [-7, 40, 44, 53, 56, 70, 72, 80, 84, 101, 103, 106, 107, 108, 120, 120, 128, 131, 133, 139, 164, 169, 176, 189, 220, 220, 228, 230, 268, 270, 335, 337, 339, 344, 383, 384, 387, 391, 503, 504, 509, 511, 524, 525, 525, 526, 555, 557, 560, 562, 782, 783, 783, 784, 1027, 1034, 1041, 1050, 1051, 1060, 1064, 1085, 1086, 1089, 1167, 1171]}, "(0, ζ, 0)": {"ζ = 0": [0, 0, 0, 37, 39, 51, 63, 72, 81, 87, 89, 92, 94, 97, 105, 124, 125, 128, 138, 142, 146, 148, 149, 151, 232, 243, 252, 256, 259, 268, 330, 336, 340, 348, 378, 381, 391, 394, 504, 507, 509, 509, 519, 519, 530, 530, 552, 555, 557, 563, 782, 783, 783, 786, 1026, 1044, 1045, 1058, 1065, 1066, 1071, 1086, 1086, 1099, 1120, 1155], "ζ = 1/2*": [17, 26, 26, 43, 52, 68, 72, 77, 82, 86, 94, 101, 105, 112, 119, 122, 123, 132, 136, 139, 145, 152, 156, 170, 227, 235, 245, 250, 256, 263, 333, 336, 342, 344, 381, 382, 389, 393, 506, 507, 508, 509, 520, 520, 529, 529, 555, 556, 557, 560, 782, 783, 783, 784, 1029, 1033, 1044, 1048, 1051, 1071, 1072, 1080, 1106, 1107, 1110, 1166], "ζ = 1": [-7, 40, 44, 53, 56, 70, 72, 80, 84, 101, 103, 106, 107, 108, 120, 120, 128, 131, 133, 139, 164, 169, 176, 189, 220, 220, 228, 230, 268, 270, 335, 337, 339, 344, 383, 384, 387, 391, 503, 504, 509, 511, 524, 525, 525, 526, 555, 557, 560, 562, 782, 783, 783, 784, 1027, 1034, 1041, 1050, 1051, 1060, 1064, 1085, 1086, 1089, 1167, 1171]}, "(0, 0, ζ)": {"ζ = 0": [0, 0, 0, 37, 39, 51, 63, 72, 80, 85, 89, 92, 94, 97, 105, 124, 125, 127, 138, 142, 146, 148, 149, 151, 237, 243, 252, 256, 256, 297, 330, 336, 340, 347, 378, 381, 394, 398, 503, 504, 509, 510, 518, 520, 530, 530, 554, 555, 557, 563, 782, 783, 783, 786, 1026, 1026, 1044, 1045, 1058, 1066, 1068, 1086, 1086, 1099, 1155, 1176], "ζ = 1/4*": [8, 21, 23, 43, 48, 49, 66, 67, 77, 81, 82, 94, 98, 105, 108, 112, 125, 130, 137, 139, 147, 148, 148, 151, 236, 241, 256, 256, 262, 291, 331, 334, 342, 346, 379, 381, 395, 398, 504, 504, 509, 510, 519, 520, 530, 530, 554, 555, 557, 562, 781, 782, 783, 785, 1028, 1029, 1040, 1047, 1053, 1065, 1070, 1088, 1089, 1093, 1159, 1174], "ζ = 1/2": [17, 17, 39, 39, 57, 57, 65, 65, 75, 75, 87, 87, 99, 99, 114, 114, 125, 125, 137, 137, 148, 148, 149, 149, 238, 238, 256, 256, 277, 277, 332, 332, 345, 345, 380, 380, 396, 396, 504, 504, 509, 509, 519, 519, 530, 530, 555, 555, 560, 560, 782, 782, 784, 784, 1033, 1033, 1038, 1038, 1058, 1058, 1080, 1080, 1091, 1091, 1168, 1168]}}, "density_of_states": {"bin_width_cm-1": 100, "percent_of_modes": [18, 18, 9, 12, 0, 18, 0, 6, 0, 0, 14, 4], "percent_imaginary": "<0.1"}, "mean_frequency_cm-1": null, "zero_point_energy_meV_per_atom": null, "vibrational_entropy_J_per_K_mol_atoms": null, "isochoric_heat_capacity_J_per_K_mol_atoms": null}, "ground_state": {"method": "r²SCAN", "program": "our DFT code", "energy_above_hull_meV_per_atom": 34, "magnetic_order": "none"}, "notes_on_the_results": {"notes": ["The force constants are from frozen waves at 6 distinct wavevectors, on a superlattice that is at least 13 Å across. One more wave was calculated, where the interpolation was imaginary.", "It isn't settled whether any mode is imaginary. The lowest calculated mode is 7i cm⁻¹ at the zone-boundary point q = (1, 0, 0). That mode's stiffness is within the calculation's noise of zero. It has 88% of its kinetic energy on F. F moves furthest.", "The sums over the modes don't count as values, since they need every mode to be real, which is in doubt. With every imaginary mode taken as a real one of the same size, the sums over the zone give a mean frequency of 442 cm⁻¹, a zero-point energy of 82.2 meV per atom, and at 298 K an entropy of 22.4 and a heat capacity of 17.2 J/(K·mol of atoms). The lowest gap in the spectrum runs from 189 to 213 cm⁻¹.", "The dispersion's lines are in the reciprocal axes of the conventional cell, and run from Γ up to the wave that doubles the primitive cell. A point with * is interpolated, which is least sure for the lowest branches, and can make a real mode imaginary. At ζ = 0 the longitudinal modes have their shift for that direction. Here the interpolation may well make the lowest modes too soft.", "The remaining notes are on the crystal's structure and ground state.", "The crystal's relaxation moved far from the starting structure.", "The crystal lies 34 meV per atom above another structure of this formula, in space group Pbca."]}, "run_times": {"this_property": ["Our DFT code, r²SCAN single point, 36 runs (22 atoms): from 13 s (45 k-points) to 72 s (32 k-points) on 4 vCPUs, summing to 25 min.", "Our DFT code, r²SCAN single point, 135 runs: from 10 s (44 atoms, 16 k-points) to 2.4 min (110 atoms, 9 k-points) on 16 vCPUs, summing to 59 min.", "Our DFT code, r²SCAN DFPT permittivity and Born charges with their ground state (22 atoms, 36 k-points, further k-points of its own for the field's response): 14 s on 16 vCPUs (AMD EPYC).", "phonopy, phonon spectrum and thermal properties from given force constants (22 atoms): 9 s on 4 vCPUs (AMD EPYC).", "phonopy, phonon density of states from given force constants (22 atoms): 4 s on 4 vCPUs (AMD EPYC).", "phonopy, phonon dispersion from given force constants (22 atoms): 2 s on 4 vCPUs (AMD EPYC).", "Together these used 17 vCPU-hours."]}}